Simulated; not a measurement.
{"formula": "YbBiCl6", "space_group": "C2", "property": "a calculation that gave no result", "of": {"calculation": "a fit to the energies of spin orders", "settings": {"transition": "Néel"}}, "method": {"name": "a fit to the energies of spin orders, for the crystal as relaxed in r²SCAN+rVV10", "program": "The DFT code for the ground state"}, "notes": ["The remaining notes are on the crystal's structure and ground state.", "r²SCAN binds trivalent Yb too weakly, by about 0.6 eV for each Yb atom beyond its usual error, and divalent YbCl₂ by 0.4, in our tests against measurement. It also puts Yb's filled 4f levels too high, which narrows the gap of a compound of divalent Yb or closes it.", "Beside the open 4f shell of trivalent Ce, Eu or Yb, the gap in r²SCAN+rVV10 usually opens at the 4f levels, and was 4 to 8 times too narrow in our tests on five oxides.", "r²SCAN+rVV10 can choose the wrong magnetic order, or give one to a crystal that really has none."], "structure": {"cell": {"a": 6.807, "b": 11.877, "c": 6.325, "beta": 111.14}, "sites": [["Yb", "2a", 0, 0, 0], ["Bi", "2a", 0, 0.6685, 0], ["Cl", "4c", 0.226, 0.8402, 0.2565], ["Cl", "4c", 0.2336, 0.007, 0.7524], ["Cl", "4c", 0.2529, 0.656, 0.7522]], "relaxed_in": "r²SCAN+rVV10", "starting_structure": "a guess, made by putting other elements into another crystal's structure, and relaxing or resizing it with learned potentials"}, "ground_state": {"method": "r²SCAN+rVV10", "program": "dft", "energy_above_hull_meV_per_atom": 14, "magnetic_order": "antiferromagnetic"}, "notes_on_the_results": {"notes": ["The script that sets up and analyses its runs stopped with an error, which tells nothing about the crystal or the program."]}, "run_times": {"this_calculation": ["r²SCAN+rVV10 single point, 16 runs (spin-polarised): from 15 s (32 atoms, 24 k-points) to 63 s (32 atoms, 20 k-points) on 16 vCPUs, summing to 7.9 min.", "UppASD, classical Heisenberg Monte Carlo temperature scan with the model's ground state, unfinished (2 spins and 4 couplings per cell, supercells of some thousands of spins): 91 s on 16 vCPUs (AMD EPYC).", "Together these used 2.5 vCPU-hours."]}}